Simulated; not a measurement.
{"formula": "Rb2RuTa3O12", "space_group": "R-3m", "property": "Mössbauer parameters", "of": {"nucleus": "99Ru"}, "method": {"name": "r²SCAN", "program": "dft", "known_error": "In our tests its isomer shifts missed 11 measured ones by 0.06 mm/s on average, of a range of 1.9."}, "notes": ["The parameters are for atoms at rest. Velocities are for the γ ray of 89.4 keV. The coupling is eQVzz, for the excited level's tabulated quadrupole moment Q of +231 mb (Stone, IAEA, INDC(NDS)-0833, 2021).", "The hyperfine field rests on the calculated magnetic order, leaves out its orbital and dipolar parts, which can be as large, and isn't given as a value. In our tests on two oxides, with parallel spins, it was 0.9 and 2.9 times the measured one.", "The isomer shift is against Ru metal, from the density at the nucleus by a straight line that is fitted to the measured shifts of 11 sites. Four of those are complex ions, which we calculated in salts of our own choice. We haven't compared this nucleus's calculated couplings with measured ones.", "Spin–orbit coupling is left out, which can move the gradients at and beside Ta. In our tests it moved some heavy elements' by next to nothing, and Bi's in Bi₂Se₃ by over half.", "The gradients are those of the magnetic state, whose order, uneven filling of the orbitals or slight distortion can give a site a gradient or an asymmetry that the structure's symmetry forbids.", "The gradient at Ru depends on how its open d shell is filled, which spin–orbit coupling, left out here, can change. In our tests on four salts of Fe with nearly degenerate d orbitals, the splittings were mostly 1.6 to 3 times too large.", "The remaining notes are on the crystal's structure and ground state.", "The magnetic orders were compared without spin–orbit coupling, which is strong on Ru, and can change which is lowest.", "r²SCAN can choose the wrong magnetic order, or give one to a crystal that really has none."], "caution": "The crystal's structure or ground state is in some doubt; see the notes after the results.", "structure": {"cell": {"a": 7.372, "c": 17.78}, "sites": [["Rb", "6c", 0, 0, 0.3823], ["Ru", "3a", 0, 0, 0], ["Ta", "9d", 0.5, 0, 0.5], ["O", "18h", 0.12, 0.88, 0.9401], ["O", "18h", 0.1258, 0.8742, 0.189]], "relaxed_in": "r²SCAN", "starting_structure": "a calculated one from the Alexandria database"}, "values": {"sites": {"Ru": {"isomer_shift_mm_per_s": 0.52, "quadrupole_coupling_mm_per_s": -1.32, "Vzz_1e21_V_per_m2": -17.0, "asymmetry": 0, "Vzz_axis": "along c", "contact_hyperfine_field_T": null}}}, "ground_state": {"method": "r²SCAN", "program": "dft", "energy_above_hull_meV_per_atom": 45, "magnetic_order": "ferromagnetic", "kind_of_order_is_decided_in_this_method": false}, "notes_on_the_results": {"notes": ["At Ru the calculation gives a contact hyperfine field of −15.1 T, counted as positive along the crystal's net spin moment.", "By Löwdin's projections, Ru's d orbitals hold 5.82 electrons, and dxy + dx²−y² − (dxz + dyz)/2 − dz² is −0.30, with z along the axis of Vzz. These counts move charge from anions to cations, so they compare only between sites with like neighbours, and to about 0.03 electron. A positive imbalance makes Vzz more positive, but uneven p orbitals, which aren't counted, often outweigh it.", "The remaining notes are on the crystal's structure and ground state.", "The magnetic order is undecided, since the lowest states are too close to rank with confidence. The spins lie 7.3 Å or more apart and hardly couple, so they would be paramagnetic at all but the lowest temperatures.", "The gap depends on the order: in r²SCAN and on the same k-points, another state, with opposed spins and no net moment, has a gap that is 0.11 eV wider.", "Without a U, the gap in r²SCAN of a compound with moments on an open d shell can be several times too narrow."]}, "run_times": {"this_property": ["r²SCAN single point with electric field gradients (18 atoms, 196 k-points, spin-polarised): 22 s on 16 vCPUs (Intel Xeon).", "r²SCAN single point (18 atoms, 196 k-points, spin-polarised): 21 s on 16 vCPUs (Intel Xeon).", "Together these used 11 vCPU-minutes."]}}